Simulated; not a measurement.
{"material": "amorphous Zr₅₇Ti₂₆Hf₁₂Nb₅ oxide", "family": "amorphous high-κ oxides", "design": {"base": "Zr", "second": "Nb", "second_percent": 5, "third": "Hf", "third_percent": 12, "fourth": "Ti", "fourth_percent": 26, "nitrogen": 0}, "nominal_atomic_percent": {"Hf": 3.97, "Nb": 1.65, "O": 66.94, "Ti": 8.6, "Zr": 18.84}, "method": "The learned potential PET-MAD-S 1.6 cooled 6 melts of about 101 atoms (starting temperature 3600 to 4300 K) at 80 to 94 K/ps, with its pressure corrected to DFT's, to 45% of their starting temperature, and then to 300 K in a few ps. r²SCAN+rVV10 then relaxed each glass's atoms and volume at 0 K. Springs kept the hot anions from pairing. So fast a quench leaves more disorder than a real glass has, and the composition may really crystallise or unmix. VASP then calculated the cells in r²SCAN+rVV10 at one k-point, without spin. A cell counts as relaxed if no force is over 0.15 eV/Å. A learned potential proposes how the ions follow a strain or a field, and directions in which it slides are pinned. That can leave one cell's modulus a fifth too high. The moduli are Voigt's averages, an upper bound. Neighbours are counted within 1.32 times the cation's usual distance to its three nearest anions, and their means are over the cations. The mean bond length averages each kind of bond's median. The formation energy is from the elements' crystals and molecules, whose runs had their own cutoff and k-meshes, with no correction. The electrons' responses are plain r²SCAN's. The spectrum is of independent electrons on a finer mesh, with the empty bands raised by HSE06's shift. Tauc's line is fitted where α is 30,000 to 200,000 per cm, and no gap is given where it ends well below the cells' lowest transitions. The index is at 633 nm, from ε∞ in a finite field, with that spectrum's dispersion.", "check_against_measurements": {"summary": "Against measurements on dense films and bulk glasses of oxides and oxynitrides, this method's mean error, and its root-mean-square error in a change, were: density 1% low and 5% (45 cases); Young's modulus 18% low and 21% (29 cases); index 1% high and 3% (34 cases); dielectric constant κ 3% low and 37% (76 cases); Tauc gap 13% low and 23% (31 cases, and 1 with no value). Over amorphous materials of all sorts, they were 1% high and 2% for 50 bond lengths, and 1% high and 13% for 53 coordination numbers. No formation energy or thermal conductivity was compared.", "properties": {"density": {"bar": "met", "least_change_taken_as_resolved": "12%"}, "Young's modulus": {"bar": "missed, with an error in a change of 21% (23% among films), against a bar of 11% and 64% for predicting no change", "least_change_taken_as_resolved": "26%"}, "refractive index": {"bar": "missed, with an error in a change of 4.1% among films, against a bar of 3.5% and 19% for predicting no change", "least_change_taken_as_resolved": "7%"}, "dielectric constant κ": {"bar": "missed, with an error in a change of 37% (45% among films), against a bar of 15% and 90% for predicting no change", "least_change_taken_as_resolved": "57%"}, "Tauc gap": {"bar": "missed, with an error in a change of 23%, against a bar of 9% and 39% for predicting no change", "least_change_taken_as_resolved": "26%"}, "mean bond length": {"bar": "missed, with an error in a change of 2.7% among films, against a bar of 2% and 22% for predicting no change", "least_change_taken_as_resolved": "4%"}, "mean coordination number": {"bar": "missed, with an error in a change of 13% (15% among films), against a bar of 10% and 69% for predicting no change", "least_change_taken_as_resolved": "17%"}}}, "known_limit": "In the comparison with measurements, five of nine films with much La or Zr had a calculated κ of 1.6 to 1.8 times the measured one, though two of LaLuO₃ had a third too little. So a rise in κ that comes from adding either may not be real.", "density_g_per_cm3": {"mean": 5.595, "standard_error": 0.065, "cells": 6}, "youngs_modulus_gpa": {"mean": 134.39, "standard_error": 6.641, "cells": 6}, "refractive_index": {"mean": 2.247, "standard_error": 0.019, "cells": 4}, "static_dielectric_constant": {"mean": 24.721, "standard_error": 1.315, "cells": 4}, "tauc_gap_ev": {"mean": 4.285, "standard_error": 0.067, "cells": 4}, "mean_coordination": {"mean": 6.345, "standard_error": 0.05, "cells": 6}, "mean_bond_length_angstrom": {"mean": 2.08, "standard_error": 0.003, "cells": 6}, "formation_energy_ev_per_atom": {"mean": -3.539, "standard_error": 0.005, "cells": 6}, "reuss_lower_bound_on_youngs_modulus_gpa": 123.415, "neighbours": {"Hf": {"O": {"number": 6.458, "median_distance_angstrom": 2.111}}, "Nb": {"O": {"number": 5.9, "median_distance_angstrom": 1.978}}, "O": {"Hf": {"number": 0.383, "median_distance_angstrom": 2.111}, "Nb": {"number": 0.146, "median_distance_angstrom": 1.978}, "Ti": {"number": 0.716, "median_distance_angstrom": 1.94}, "Zr": {"number": 1.889, "median_distance_angstrom": 2.136}}, "Ti": {"O": {"number": 5.577, "median_distance_angstrom": 1.94}}, "Zr": {"O": {"number": 6.711, "median_distance_angstrom": 2.136}}}, "spectrum": {"note": "Near and below the gap it includes the defect states that so fast a quench leaves.", "photon_energy_ev": [3.3, 3.8, 4.3, 4.8, 5.3, 5.8, 6.3, 6.8, 7.3], "epsilon_2": [0.0, 0.0, 0.035, 0.504, 1.581, 3.087, 4.091, 4.766, 5.532]}, "notes_on_the_results": {"remarks": ["HSE06's highest filled and lowest empty levels at Γ, which may be a defect's, lie 4.41, 4.17, 4.57, 3.91 eV apart in the cells. It puts the six levels on each side of the gap 1.20 eV further apart, on average, than r²SCAN does.", "Tauc's line is fitted to the cells' mean r²SCAN spectrum of independent electrons, raised by that much, where α is 30,000 to 200,000 cm⁻¹. α first reaches 10,000 cm⁻¹ at 4.50 eV and 100,000 cm⁻¹ at 5.10 eV.", "The cells' own indices are 2.246, 2.297, 2.202, 2.242, and those cells' mean density is 5.623 g/cm³."]}, "run_times": ["melt and quench on the learned potential PET-MAD-S 1.6 (with VASP's single points, to correct its pressure), 6 runs (96 to 103 atoms): 8,400 to 9,847 s each on 4 vCPUs (AMD EPYC).", "r²SCAN+rVV10 relaxation in VASP, 6 runs (96 to 103 atoms): 528 to 1,760 s each on 16 vCPUs (AMD EPYC, Intel Xeon).", "r²SCAN response to a field in VASP, 4 runs (100 to 103 atoms): 1,987 to 2,936 s each on 16 vCPUs (AMD EPYC).", "r²SCAN+rVV10 force constants in VASP, 4 runs (100 to 103 atoms): 519 to 1,004 s each on 16 vCPUs (AMD EPYC, Intel Xeon).", "r²SCAN+rVV10 elastic constants in VASP, 6 runs (96 to 103 atoms): 1,466 to 2,176 s each on 16 vCPUs (AMD EPYC).", "HSE06 levels in VASP, 4 runs (100 to 103 atoms): 310 to 369 s each on 16 vCPUs (AMD EPYC).", "r²SCAN optical spectrum in VASP, 4 runs (100 to 103 atoms): 719 to 1,285 s each on 16 vCPUs (AMD EPYC)."]}